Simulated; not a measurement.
{"formula": "Ca2NbO4", "space_group": "Pbam", "property": "effective masses", "method": {"name": "r²SCAN without spin–orbit coupling or phonons, as the bare bands' conductivity masses, averaged over each edge's carriers at 300 K", "program": "The DFT code and BoltzTraP2 26.3.1", "known_error": "We have no test on bands as narrow as its electrons' and holes', whose masses depend strongly on the functional, and whose real carriers often hop as small polarons."}, "notes": ["A carrier's mass is the harmonic mean over directions.", "The distance to the next band is the least at one k-point, among the states within 0.1 eV of the edge.", "Values are capped at 50 mₑ. A heavier mass is only rough, and the interpolation's noise can make it far too light.", "Coordinates of k are in the reciprocal axes of the conventional cell."], "caution": "Some of these results are doubtful; see the notes after them.", "structure": {"cell": {"a": 5.793, "b": 9.715, "c": 6.298}, "sites": [["Ca", "4g", 0.078, 0.6792, 0], ["Ca", "4h", 0.0735, 0.6749, 0.5], ["Nb", "4e", 0, 0, 0.2292], ["O", "4g", 0.2463, 0.4497, 0], ["O", "4h", 0.2258, 0.955, 0.5], ["O", "8i", 0.1234, 0.1893, 0.2467]], "relaxed_in": "r²SCAN", "starting_structure": "a calculated one from the Alexandria database"}, "values": {"electron_mass_mₑ": 5.6, "electron_masses_by_direction_mₑ": {"along b": 4.8, "along c": 5.9, "along a": 6.3}, "electron_density_of_states_mass_mₑ": 11, "effective_density_of_conduction_states_at_300_K_per_cm3": 8.6e+20, "conduction_bottom_at": "near k = (0.4, 0, 0.5)", "distance_to_the_next_conduction_band_eV": 0.0, "hole_mass_mₑ": 9.1, "hole_masses_by_direction_mₑ": {"along a": 3.1, "along c": "over 50", "along b": "over 50"}, "hole_density_of_states_mass_mₑ": 19, "effective_density_of_valence_states_at_300_K_per_cm3": 2.1e+21, "valence_top_at": "near k = (0.5, 0, 0.19)", "distance_to_the_next_valence_band_eV": 0.0}, "ground_state": {"method": "r²SCAN", "program": "dft", "energy_above_hull_meV_per_atom": 71, "magnetic_order": "none"}, "notes_on_the_results": {"notes": ["Holes, whose edge lies at a point near k = (0.5, 0, 0.19): 3.15 mₑ along a, 100 along c and 710 along b, with a harmonic mean of 9.14. Their density-of-states mass, with all bands and valleys, is 19.0 mₑ. Two bands meet at the edge, to within 5 meV.", "The gap of these bands, 0.96 eV, is well under HSE06's with spin–orbit coupling, 1.87, so their edges may be other states than the real ones, or have other shapes.", "The remaining notes are on the crystal's structure and ground state.", "The crystal's relaxation began in space group Pbam with 14 atoms in the primitive cell, and didn't keep that symmetry.", "At its size, the gap in r²SCAN is typically 20 to 40% too narrow, by our tests, and can be under half the real one."]}, "run_times": {"this_property": ["r²SCAN single point with band energies, 3 runs (28 atoms, 72 k-points): from 32 s (bands at 2 k-points) to 72 s (bands at 223 k-points) on 4 vCPUs (Intel Xeon), summing to 2.3 min.", "r²SCAN single point with band energies, 3 runs (28 atoms, 72 k-points): from 48 s (bands at 254 k-points) to 68 s (bands at 320 k-points) on 16 vCPUs (Intel Xeon), summing to 3.1 min.", "BoltzTraP2, band interpolation and Boltzmann transport (28 atoms, 6 bands, 473 irreducible k-points): 7 s on 4 vCPUs (AMD EPYC).", "Together these used 59 vCPU-minutes."]}}